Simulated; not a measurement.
{"formula": "Co2Ni", "space_group": "I4/mmm", "property": "relaxed structure and formation energy", "method": {"name": "r²SCAN", "program": "dft", "known_error": "On magnetic metals in our tests, it missed measured formation enthalpies by 0.08 eV per atom and volumes by 2% on average. Its competing phases and elements may have used any of our builds. Put on one zero, their energies agreed within 0.13 meV per atom in nine of ten, but about one magnetic run in fifty ended in another state."}, "notes": ["A learned potential took the relaxation's first steps, and DFT finished it. No distortion of lower symmetry was looked for, except any that an order of spins or orbitals brings, so the crystal may be unstable against one.", "The hull is built from a list of measured and predicted phases of these elements, in the same method. Most of those were relaxed by a learned potential and then loosely by DFT, which in a few left the potential's cell as it was.", "In our tests the cohesive energies of 22 transition metals missed by 0.4 eV per atom on average, and a compound carries its elements' errors in proportion.", "The states at the Fermi level are averaged over about 0.1 eV.", "The formation energy is relative to ferromagnetic fcc Co (lower in r²SCAN than its usual form) and ferromagnetic fcc Ni.", "r²SCAN puts the magnetic metals Cr, Fe and Co too low in energy beside many of their compounds, so one that has been made can seem unstable, most of all where that element is among its competing phases. In our tests, the formation energies of CoSb, Co₂P, Zr₂Co, HfCo₂, FeGe, FeSi and Cr₃Si lay about 0.1 to 0.2 eV per atom above measured ones, but those of Pt's alloys with Cr or Fe (CrPt₃, FePt, FePt₃ and Fe₃Pt) lay about as far below.", "r²SCAN can give a metal moments that are too large, or that the real one lacks, and can choose the wrong order."], "values": {"formation_energy_eV_per_atom": 0.007, "energy_above_hull_meV_per_atom": 30, "cohesive_energy_eV_per_atom": 4.69, "band_gap_eV": 0.0, "states_at_fermi_level_per_eV_per_atom": 0.78, "unenhanced_sommerfeld_coefficient_mJ_per_K2_per_mol_of_atoms": 1.84, "density_g_per_cm3": 9.13, "volume_Å3_per_atom": 10.7, "magnetic_order": "ferromagnetic", "kind_of_order_is_decided_in_this_method": true, "net_moment_μB_per_formula_unit": 4.44, "dimensions_of_bonding": 3, "is_polar": false, "nearest_neighbours_Å": {"Co–Co": 2.46, "Ni–Ni": 2.47}, "neighbours": {"Co": "8 Co (4 at 2.46 and 4 at 2.47 Å) and 4 Ni at 2.48 Å [cuboctahedron]", "Ni": "4 Ni at 2.47 Å and 8 Co at 2.48 Å [cuboctahedron]"}, "lowest_mixture_of_other_formulas": [{"formula": "Co3Ni", "space_group": "P6_3/mmc", "share_of_atoms": 0.667, "formation_energy_eV_per_atom": -0.021, "structure_is_from": "the Materials Project"}, {"formula": "CoNi", "space_group": "Pmma", "share_of_atoms": 0.333, "formation_energy_eV_per_atom": -0.024, "structure_is_from": "our own calculations"}], "energy_above_that_mixture_meV_per_atom": 30}, "structure": {"cell": {"a": 2.472, "c": 10.506}, "sites": [["Co", "4e", 0, 0, 0.3322], ["Ni", "2a", 0, 0, 0]], "relaxed_in": "r²SCAN", "before_relaxation": {"source": "a calculated one from the Alexandria database", "space_group": "I4/mmm", "cell": {"a": 2.483, "c": 10.581}, "sites": [["Co", "4e", 0, 0, 0.3318], ["Ni", "2a", 0, 0, 0]]}}, "notes_on_the_results": {"notes": ["Another structure of this formula, one from Alexandria in space group Cmcm, lies 15 meV per atom below the crystal. That structure has a formation energy of −0.007 eV per atom and 10.6 Å³ per atom, and is listed with 6 atoms in its primitive cell. On its own mesh of k-points, that structure's gap is zero in r²SCAN."]}, "run_times": {"relaxation_and_ground_state": ["The learned potential PET-OMat, first guess at the structure, which DFT may not use (3 atoms): 9 s on 4 vCPUs (AMD EPYC).", "r²SCAN single point, 15 runs: from 6 s (3 atoms, 1,125 k-points, light settings) to 34 s (12 atoms, 288 k-points, spin-polarised, light settings) on 4 vCPUs (Intel Xeon), summing to 3.9 min.", "r²SCAN single point (12 atoms, 750 k-points, spin-polarised): 23 s on 16 vCPUs (Intel Xeon).", "r²SCAN relaxation (3 atoms, 1,125 k-points, spin-polarised, 5 steps): 18 s on 4 vCPUs (Intel Xeon).", "r²SCAN relaxation, 4 runs (spin-polarised): from 21 s (3 atoms, 6,561 k-points, 10 steps) to 95 s (6 atoms, 1,344 k-points, 7 steps) on 16 vCPUs (Intel Xeon), summing to 2.8 min.", "r²SCAN single point (6 atoms, 512 k-points, spin-polarised, light settings): 30 s on 4 vCPUs (Intel Xeon).", "r²SCAN single point (6 atoms, 1,344 k-points, spin-polarised): 3.9 min on 16 vCPUs (Intel Xeon).", "r²SCAN relaxation (6 atoms, 576 k-points, spin-polarised, 10 steps): 5.3 min on 16 vCPUs (Intel Xeon).", "r²SCAN single point, with its SCF unconverged (6 atoms, 1,344 k-points, spin-polarised): 7.5 min on 4 vCPUs (Intel Xeon).", "r²SCAN single point with band energies (3 atoms, 6,561 k-points, bands at 544 k-points, spin-polarised): 36 s on 4 vCPUs (Intel Xeon).", "Together these used 4.2 vCPU-hours."]}}